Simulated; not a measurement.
{"formula": "Sr10TiRu4O20", "space_group": "I4/mmm", "property": "relaxed structure and formation energy", "method": {"name": "r²SCAN", "program": "dft", "known_error": "On oxides and halides in our tests, it missed measured formation enthalpies by 0.07 eV per atom and volumes by 1% on average. Its competing phases and elements may have used any of our builds. Put on one zero, their energies agreed within 0.13 meV per atom in nine of ten, but about one magnetic run in fifty ended in another state."}, "notes": ["A learned potential took the relaxation's first steps, and DFT finished it. No distortion of lower symmetry was looked for, except any that an order of spins or orbitals brings, so the crystal may be unstable against one.", "The hull is built from a list of measured and predicted phases of these elements, in the same method. Most of those were relaxed by a learned potential and then loosely by DFT, which in a few left the potential's cell as it was.", "In our tests the cohesive energies of 22 transition metals missed by 0.4 eV per atom on average, and a compound carries its elements' errors in proportion.", "The states at the Fermi level are averaged over about 0.1 eV.", "A label such as Sr1 counts that element's sites, in the structure's order.", "The formation energy is relative to fcc Sr (ferromagnetic in r²SCAN, unlike the real metal; the moments lower that metal by about 8 meV per Sr atom), ω-Ti (lower in r²SCAN than its usual form), hcp Ru and O₂ molecules.", "Our list of phases has no other structure of this formula, so none was compared.", "The relaxed crystal is itself among the listed phases, one from the Materials Project.", "Without a U, r²SCAN can turn an insulating oxide or halide with moments into a metal.", "The calculation leaves out spin–orbit coupling, which is strong on Ru, and can change or remove the moments, and with them the order and any gap.", "r²SCAN can give a metal moments that are too large, or that the real one lacks, and can choose the wrong order."], "caution": "Some of these results are doubtful; see the notes after them.", "structure": {"cell": {"a": 3.89, "c": 63.335}, "sites": [["Sr", "4e", 0, 0, 0.0704], ["Sr", "4e", 0, 0, 0.129], ["Sr", "4e", 0, 0, 0.2708], ["Sr", "4e", 0, 0, 0.3294], ["Sr", "4e", 0, 0, 0.4712], ["Ti", "2a", 0, 0, 0], ["Ru", "4e", 0, 0, 0.1999], ["Ru", "4e", 0, 0, 0.4002], ["O", "4c", 0, 0.5, 0], ["O", "4e", 0, 0, 0.0314], ["O", "4e", 0, 0, 0.1675], ["O", "4e", 0, 0, 0.2323], ["O", "4e", 0, 0, 0.3678], ["O", "4e", 0, 0, 0.4327], ["O", "8g", 0, 0.5, 0.0997], ["O", "8g", 0, 0.5, 0.1999]], "relaxed_in": "r²SCAN", "before_relaxation": {"source": "a calculated one from the Materials Project", "space_group": "I4/mmm", "cell": {"a": 3.916, "c": 64.262}, "sites": [["Sr", "4e", 0, 0, 0.0704], ["Sr", "4e", 0, 0, 0.1294], ["Sr", "4e", 0, 0, 0.2705], ["Sr", "4e", 0, 0, 0.3295], ["Sr", "4e", 0, 0, 0.471], ["Ti", "2a", 0, 0, 0], ["Ru", "4e", 0, 0, 0.2], ["Ru", "4e", 0, 0, 0.4], ["O", "4c", 0, 0.5, 0], ["O", "4e", 0, 0, 0.0315], ["O", "4e", 0, 0, 0.1674], ["O", "4e", 0, 0, 0.2326], ["O", "4e", 0, 0, 0.3674], ["O", "4e", 0, 0, 0.4327], ["O", "8g", 0, 0.5, 0.1], ["O", "8g", 0, 0.5, 0.2]]}}, "values": {"formation_energy_eV_per_atom": -2.552, "energy_above_hull_meV_per_atom": 5, "cohesive_energy_eV_per_atom": 5.54, "band_gap_eV": 0.0, "states_at_fermi_level_per_eV_per_atom": 0.18, "unenhanced_sommerfeld_coefficient_mJ_per_K2_per_mol_of_atoms": 0.41, "density_g_per_cm3": 5.71, "volume_Å3_per_atom": 13.69, "magnetic_order": "antiferromagnetic", "kind_of_order_is_decided_in_this_method": false, "net_moment_μB_per_formula_unit": 0.0, "dimensions_of_bonding": 3, "is_polar": false, "nearest_neighbours_Å": {"Ru–O": 1.95, "Ti–O": 1.95, "Sr–O": 2.44}, "neighbours": {"Sr1, Sr2, Sr3, Sr4 and Sr5": "9 O at 2.44 to 2.76 Å", "Ti": "6 O (4 at 1.95 and 2 at 1.99 Å) [TiO₆ octahedron]", "Ru1 and Ru2": "6 O at 1.95 to 2.05 Å [RuO₆ octahedron]", "O1": "2 Ti at 1.95 Å (180° apart) and 4 Sr at 2.67 Å", "O2": "1 Ti at 1.99 Å and 5 Sr (1 at 2.47 and 4 at 2.76 Å)", "O3, O4, O5 and O6": "1 Ru at 2.05 Å and 5 Sr (1 at 2.44 and 4 at 2.76 Å)", "O7 and O8": "2 Ru at 1.95 Å (180° apart) and 4 Sr at 2.69 Å"}, "shortest_distances_of_other_pairs_Å": {"Sr–Ti": 3.3, "Sr–Ru": 3.32, "Sr–Sr": 3.65, "Ti–Ti": 3.89, "Ru–Ru": 3.89}, "lowest_mixture_of_other_formulas": [{"formula": "Sr6TiRu2O12", "space_group": "C2/m", "share_of_atoms": 0.6, "formation_energy_eV_per_atom": -2.691, "structure_is_by_analogy": true}, {"formula": "Sr2RuO4", "space_group": "Cmce", "share_of_atoms": 0.4, "formation_energy_eV_per_atom": -2.356, "structure_is_by_analogy": true}], "energy_above_that_mixture_meV_per_atom": 5}, "notes_on_the_results": {"notes": ["Through its 9 O, Sr1 shares faces with 5 Sr and 4 Ru, edges with 4 Sr, and corners with 8 Sr and 1 Ti. Through their 9 O, Sr2 to Sr4 each share faces with 5 Sr and 4 Ru, edges with 4 Sr, and corners with 8 Sr and 1 Ru. Through its 9 O, Sr5 shares faces with 5 Sr and 4 Ti, edges with 4 Sr, and corners with 8 Sr and 1 Ru. Through its 6 O, Ti shares faces with 8 Sr, and corners with 2 Sr and 4 Ti (Ti–O–Ti 180°). Through its 6 O, each Ru shares faces with 8 Sr, and corners with 2 Sr and 4 Ru (Ru–O–Ru 180°).", "The magnetic order is undecided, since the lowest states are too close to rank with confidence.", "The Ru ions lie on a symmetry axis and, by a rough count from the net moment, may have their d level partly filled, and no run started from a Jahn–Teller distortion that alternates from ion to ion. So r²SCAN could have missed a gap that needs such a distortion, or an order of the orbitals or charges."]}, "run_times": {"relaxation_and_ground_state": ["The learned potential PET-MAD, first guess at the structure, which DFT may not use (35 atoms): 17 s on 4 vCPUs (Intel Xeon).", "r²SCAN single point, 25 runs: from 8 s (35 atoms, 81 k-points, light settings) to 8.7 min (140 atoms, 144 k-points, spin-polarised, light settings) on 16 vCPUs, summing to 41 min.", "r²SCAN relaxation, 5 runs (spin-polarised): from 33 s (35 atoms, 225 k-points, 4 steps) to 31 min (140 atoms, 40 k-points, 13 steps) on 16 vCPUs (AMD EPYC), summing to 35 min.", "r²SCAN single point with band energies (70 atoms, 169 k-points, bands at 59 k-points, spin-polarised): 2.9 min on 16 vCPUs (AMD EPYC).", "Together these used 21 vCPU-hours."]}}